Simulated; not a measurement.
{"formula": "C2H9NO6P2", "space_group": "P-1", "property": "refractive index and optical absorption", "method": {"name": "r²SCAN+rVV10 by independent particles, moved to HSE06's gap, without excitons, local fields, phonons or spin–orbit coupling", "program": "dft", "known_error": "In our tests on 54 crystals with direct gaps over 1.2 eV, it missed the refractive index measured below the gap by 3% on average, while Abbe numbers were about a quarter too high, and absorption near the edge was often only half the measured."}, "notes": ["Local fields would lower the index and the absorption most for light polarised perpendicular to its layers. In our tests on four layered semiconductors, that index less the one within the layers was 0.2 to 0.6 too high, so a large birefringence may be half the real one, and a small one many times too small or of the wrong sign.", "The onsets share the error of HSE06's gap. In our tests on 19 crystals other than halides to which it gave over 6 eV, HSE06 missed the measured gap, mostly an edge of absorption, by 0.65 eV on average, and was usually too narrow.", "The remaining notes are on the crystal's structure and ground state.", "The gap in r²SCAN+rVV10 is typically 20 to 30% too narrow, by our tests."], "values": {"refractive_index_at_long_wavelengths": 1.6, "electronic_permittivity": 2.56, "refractive_index_at_589_nm": 1.61, "refractive_index_at_589_nm_by_polarisation": {"at 39° from c": 1.59, "at 27° from a": 1.61, "at 46° from b": 1.63}, "birefringence_at_long_wavelengths": 0.037, "birefringence_at_589_nm": 0.037, "abbe_number": 75, "onset_of_direct_absorption_at_1_per_μm_eV": 7.94, "onset_above_band_gap_eV": 0.41, "onset_of_direct_absorption_at_10_per_μm_eV": 8.69, "direct_absorption_at_589_nm_per_μm": 0, "efficiency_of_an_ideal_solar_cell_0.5_μm_thick_by_direct_absorption_percent": 0.0}, "structure": {"cell": {"a": 5.51, "b": 5.865, "c": 11.196, "alpha": 83.16, "beta": 82.23, "gamma": 76.93}, "sites": [["C", "2i", 0.1104, 0.8265, 0.6396], ["C", "2i", 0.2004, 0.6448, 0.7425], ["H", "1a", 0, 0, 0], ["H", "1e", 0.5, 0.5, 0], ["H", "2i", 0.0352, 0.3953, 0.8621], ["H", "2i", 0.0524, 0.0443, 0.3267], ["H", "2i", 0.0585, 0.7421, 0.5678], ["H", "2i", 0.0633, 0.5517, 0.2752], ["H", "2i", 0.1695, 0.3561, 0.1774], ["H", "2i", 0.2585, 0.9181, 0.6023], ["H", "2i", 0.338, 0.3536, 0.5138], ["H", "2i", 0.4543, 0.9288, 0.1956], ["P", "2i", 0.2852, 0.7785, 0.8684], ["P", "2i", 0.4631, 0.4199, 0.6812], ["O", "2i", 0.075, 0.9924, 0.8942], ["O", "2i", 0.2933, 0.5894, 0.9749], ["O", "2i", 0.3391, 0.2846, 0.6029], ["O", "2i", 0.3368, 0.4668, 0.3889], ["O", "2i", 0.4427, 0.7457, 0.2108], ["O", "2i", 0.4624, 0.1579, 0.1742], ["N", "2i", 0.0091, 0.4772, 0.2073]], "relaxed_in": "r²SCAN+rVV10", "starting_structure": "a measured one from the Crystallography Open Database"}, "ground_state": {"method": "r²SCAN+rVV10", "program": "dft", "energy_above_hull_meV_per_atom": 76, "magnetic_order": "none"}, "notes_on_the_results": {"notes": ["Every transition is moved up by 1.18 eV, which makes the least direct gap 7.60 eV, as in HSE06. The band gap in HSE06 is 7.53 eV, and without phonons nothing is absorbed between the two.", "The transition across r²SCAN+rVV10's least direct gap, at Γ, is forbidden or nearly so: its Kane energy 2|p|²/m is under 0.01 eV. The first transition at that point whose mean Kane energy is 1 eV or more lies 1.21 eV higher.", "Direct absorption that is under 1 per μm, but can still matter in a thick piece, begins at the least direct gap of 7.60 eV.", "Some polarisation reaches 1 per μm at 7.89 eV, and at 8.35 eV all of them do, a spread of 0.46 eV. The first polarisation lies at 4° from c and the last at 24° from a, 87° apart.", "Up to 15 eV, the mean ε₂, smoothed, has a peak of 3.6 at 12.8 eV."]}, "run_times": {"this_property": ["HSE06 single point with band energies (40 atoms, 18 k-points, bands at 6 k-points): 28 s on 16 vCPUs (AMD EPYC).", "r²SCAN+rVV10 single point with independent-particle optics, 2 runs (40 atoms, 60 k-points): 23 s (1 k-point for the optics, 67 empty bands) and 6.1 min (95 empty bands) on 16 vCPUs (AMD EPYC).", "Together these used 1.9 vCPU-hours."]}}